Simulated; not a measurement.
{"what": "The least recoil energy that knocks HfF₃ off a surface, as in sputtering and in the ion step of plasma atomic layer etching", "surface": "bare amorphous HfO₂, then modified (added HF: 6 in the cell, or 5.0 per nm²)", "kick": "It's given to the group HfF₃, led by its Hf, with ligands that it shared with its neighbours, along the outward normal. All its atoms get the same velocity, whereas a real collision usually hits one. Of a recoil of the Hf alone, only 76% would be the motion of the group as a whole, so its threshold could be quite different.", "series": "Other records change the material, its ending, the modifier, its coverage, the kicked atoms or the angle.", "method": "Born–Oppenheimer molecular dynamics in plane-wave PAW DFT, with r²SCAN in VASP, a cutoff of 400 eV and no dipole correction. It has Γ alone, Gaussian smearing of 0.08 eV, whose free energy it follows, and the PAW files F, H, Hf_pv and O.", "search": "The kicked atoms are given one common velocity, and the rest start still, at 0 K. Velocity Verlet moves them on VASP's forces, with no thermostat and a time step that keeps each move under about 0.1 Å. As bonds stretch, the electrons are solved again from spin-polarised starts, and a lower state is taken. A trial near the threshold then goes back to about where that state became the lower. The energy that it still gains is added to the outward motion of the kicked atoms and their ligands. A trial ends once the leading atom has turned back, or has come clear, with whatever it carries, by 2.5 Å more than the covalent radii's sum and at least 4 Å, or by 0.8 Å less once it's over the whole slab and pulled by under 0.2 eV/Å. One that does neither in 1.6 ps or 700 steps, or that nears the slab's next image, counts as not leaving. One that is clear counts as leaving if it has energy to spare. That is its kinetic energy along the normal, less the binding that remains and the numerical drift of the total energy, of which a hot molecule, or one with atoms that weren't kicked, is charged only its rise's share. The binding comes from the slab and the fragment calculated apart, each neutral and as it stands. Kicks are tried until one that takes it off and one that doesn't lie within 6%. That assumes that a stronger kick never does less, which can fail where the atom runs into others or can take them with it. Where that seemed likely, a weaker kick was tried too.", "limits": "This is one site and one direction, and counts only the first flight. What leaves is taken to be neutral, and the electrons stay in their lowest state that was found. Their total spin is free to change, which a real flight may be too quick for, and would then cost more. There are no vibrations, which would spread the threshold, and no spin–orbit coupling, which would lower it for a heavy open-shell atom. It isn't the ion energy at which sputtering begins, since an ion passes on only part of its energy, and that has to be turned outwards.", "check_against_measurements": "Three thresholds in r²SCAN were checked against electron-beam damage. A threshold's largest part is the energy to free an atom, which was checked by 24 elements' cohesive energies, without zero-point or spin–orbit terms. In r²SCAN those are a mean of 0.36 eV (6%) off, and the differences between elements 0.51 eV (25%), of which 94% have the right sign. The three thresholds meet the marks that were set beforehand, and those differences miss theirs, of 20%. Neither check has a surface of this sort, so it's unchecked.", "slab": "Hf₂₈F₆H₁₂O₅₉, over 119 Å². The slab was cut from a glass that the learned potential PET-MAD-S 1.6 quenched from the melt, and that r²SCAN+rVV10 relaxed to zero stress. Its lower part is held, and carries three split water molecules. That potential placed the water, and annealed the slab, and r²SCAN+rVV10 then chose among several forms. Of the surface before its modification: This is one patch of 1.2 nm² of one glass, whose sites differ from each other and from other patches'. The modified layer is the lowest, in r²SCAN+rVV10 in our DFT code, of those that learned potentials proposed after 9,345 trial structures. A plasma leaves a layer that is less ordered, and often thicker. Its lattice is r²SCAN+rVV10's, from our DFT code. Its free atoms were relaxed in r²SCAN in VASP, to a largest force of 0.03 eV/Å.", "threshold_in_r²SCAN": {"eV": 14.4, "between_eV": [13.99, 14.76], "found": "as the middle of those two kicks, to within 2.7%", "the_Hf_leaves_just_above_it_as": "HfF₃(OH)"}, "the_kicked_atoms": {"about": "In r²SCAN, before the kick. Bonds are judged by distance, up to 1.25 times the covalent radii's sum, but none is counted between a compound's cations, and only one for an H on a non-metal. Bader's charges scatter by about 0.1 e between like atoms.", "kicked_mass_Da": 235.5, "depth_of_the_Hf_under_the_highest_atom_Å": 1.87, "bonds_to_the_rest_Å": {"Hf–O": [2.09, 2.11, 2.11, 2.3], "F–Hf": [2.13, 2.13]}, "bonds_within_the_group_Å": {"Hf–F": [1.92, 2.1, 2.11]}, "Bader_charges_e": {"the_kicked_Hf": 2.7, "the_whole_group": 0.5, "mean_of_the_atoms_that_hold_it": {"Hf": 2.7, "O": -1.3}}, "the_slab's_gap_on_these_k_points_eV": 4.29}, "frozen_removal_energy": {"about": "The energy to take the kicked atoms far away with every atom frozen, theirs and the slab's, as single points on the r²SCAN structure. The slab and the free atoms are each neutral, and each the lowest that a few starting spins led to. The other methods start from r²SCAN's electronic states, and only rVV10 has long-range dispersion. Nothing relaxes, so it's more than a desorption energy.", "eV": {"r²SCAN": 12.16, "r²SCAN+rVV10": 12.7, "PBEsol": 11.63, "RPBE": 9.14, "HSE06": 11.94}, "the_methods": "agree that it costs energy", "spread_eV": 3.57, "spread_%_of_r²SCAN's": 29.3, "moments_in_r²SCAN_μB": {"free HfF₃": 1, "the slab that is left": 1.0}}, "trials_in_r²SCAN": [{"kick_eV": 13.99, "outcome": "the Hf turned back", "after_fs": 442, "steps_calculated": 372, "highest_rise_of_the_group's_centre_Å": 4.39, "drift_of_the_total_energy_%_of_the_kick": 10.5}, {"kick_eV": 14.76, "outcome": "HfF₃(OH) leaves", "after_fs": 572, "steps_calculated": 576, "highest_rise_of_the_group's_centre_Å": 6.22, "binding_that_remains_eV": 0.05, "spare_eV": 0.23, "drift_of_the_total_energy_%_of_the_kick": 14.0}, {"kick_eV": 15.57, "outcome": "HfF₃(OH) leaves", "after_fs": 349, "steps_calculated": 308, "highest_rise_of_the_group's_centre_Å": 5.47, "binding_that_remains_eV": 0.19, "spare_eV": 0.74, "drift_of_the_total_energy_%_of_the_kick": 7.2}, {"kick_eV": 16.43, "outcome": "HfF₃(OH) leaves", "after_fs": 352, "steps_calculated": 329, "highest_rise_of_the_group's_centre_Å": 5.89, "binding_that_remains_eV": -0.01, "spare_eV": 1.27, "drift_of_the_total_energy_%_of_the_kick": 6.7}, {"kick_eV": 17.33, "outcome": "HfF₃(OH) leaves", "after_fs": 356, "steps_calculated": 359, "highest_rise_of_the_group's_centre_Å": 6.29, "binding_that_remains_eV": 0.07, "spare_eV": 1.38, "drift_of_the_total_energy_%_of_the_kick": 8.2}], "the_slowest_flight_that_left": {"about": "In r²SCAN, after the kick of 14.76 eV. The rise, the kinetic energy and the pull are along the normal, for the centre of mass of the kicked atoms with any ligands that hung on them, less any that have broken away. Their moment is that within the PAW spheres, which hold only part of it.", "columns": ["fs", "rise_Å", "kinetic_energy_eV", "the_cell's_potential_energy_eV", "pull_back_eV_per_Å", "moment_μB"], "rows": [[14.8, 0.5, 13.14, 1.36, 4.95, 0.0], [31.3, 1.02, 10.6, 2.86, 4.56, 0.0], [49.3, 1.52, 8.49, 4.97, 3.88, 0.0], [68.8, 2.0, 6.63, 6.52, 3.93, 0.0], [92.8, 2.52, 4.65, 7.32, 3.54, 0.0], [121.3, 3.02, 3.02, 8.85, 2.91, 0.0], [157.3, 3.52, 1.75, 8.87, 2.85, 0.0], [212.74, 4.01, 0.64, 9.77, -0.88, 0.0], [279.49, 4.51, 0.62, 8.7, 0.42, 0.0], [357.66, 5.0, 0.27, 7.89, 0.9, 0.0], [453.89, 5.5, 0.42, 10.33, -0.11, 0.0], [536.02, 6.0, 0.45, 9.59, 0.26, 0.0]], "hardest_pull_eV_per_Å": 5.19, "at_a_rise_of_Å": 0.65, "as_HfF₃(OH)_comes_clear": {"angle_from_the_normal_deg": 43, "kinetic_energy_of_its_sideways_motion_eV": 0.46, "kinetic_energy_of_its_rotation_and_vibration_eV": 3.23, "kinetic_energy_of_the_slab_eV": 3.08, "largest_move_of_an_atom_of_the_slab_Å": 3.23}}, "tests_of_the_method": {"The frozen removal energy in r²SCAN on a shifted 2×2 mesh": {"eV": 12.16, "difference_eV": 0.0, "difference_%": 0.0}}, "structure": {"about": "In Å, with atoms counted from 0.", "cell": [[11.045, 0.0, 0.0], [-0.301, 10.819, 0.0], [0.0, 0.0, 25.9]], "symbols": ["O", "O", "O", "Hf", "Hf", "O", "O", "O", "Hf", "O", "Hf", "Hf", "O", "O", "O", "O", "O", "Hf", "O", "Hf", "Hf", "O", "O", "O", "O", "O", "O", "Hf", "O", "O", "Hf", "O", "Hf", "Hf", "O", "Hf", "O", "O", "O", "Hf", "O", "H", "H", "O", "H", "H", "O", "H", "H", "O", "O", "O", "O", "O", "Hf", "O", "O", "O", "O", "O", "O", "Hf", "Hf", "O", "Hf", "O", "O", "Hf", "O", "Hf", "O", "O", "O", "Hf", "O", "H", "F", "H", "H", "Hf", "O", "Hf", "O", "Hf", "Hf", "O", "O", "O", "O", "O", "Hf", "Hf", "O", "O", "O", "O", "Hf", "H", "F", "F", "F", "F", "F", "H", "H"], "positions": [[4.261, 1.958, 4.916], [9.528, 8.735, 4.066], [10.165, 4.413, 4.75], [1.026, 4.792, 4.981], [-0.088, 9.996, 4.558], [4.146, 7.474, 2.655], [6.901, 8.256, 4.61], [1.971, 3.436, 3.627], [3.057, 7.979, 4.209], [5.046, 4.194, 6.951], [2.333, 1.742, 4.914], [5.618, 2.347, 6.356], [9.872, 0.572, 5.287], [7.57, 2.533, 5.751], [1.544, 9.102, 3.87], [0.983, 5.385, 6.872], [2.018, 6.307, 4.3], [8.725, 8.243, 5.782], [9.403, 6.454, 6.39], [8.717, 4.309, 6.109], [5.617, 9.168, 6.042], [10.53, 9.066, 6.431], [4.279, 2.08, 8.061], [5.564, 0.263, 6.567], [1.72, 0.124, 5.932], [3.958, 7.954, 6.117], [6.887, 7.56, 6.973], [8.797, 1.012, 6.78], [7.66, 9.826, 6.836], [9.74, 2.813, 7.216], [-0.152, 6.857, 7.828], [7.726, 4.499, 7.956], [0.732, 10.249, 7.7], [0.517, 3.438, 7.92], [1.548, 3.061, 6.13], [6.206, 5.764, 7.69], [1.466, 8.172, 7.661], [6.846, 1.814, 8.203], [5.192, 9.052, 8.168], [3.387, 7.977, 8.179], [6.962, 5.309, 5.578], [6.879, 6.044, 4.958], [6.892, 8.544, 3.691], [1.034, 0.885, 3.479], [0.503, 1.544, 3.021], [2.618, 3.776, 3.006], [4.565, 9.685, 4.312], [4.377, 10.627, 4.22], [3.936, 6.808, 2.0], [4.2, 6.106, 8.354], [9.398, 8.083, 8.729], [9.944, 0.166, 8.261], [10.346, 5.044, 8.617], [2.809, 10.163, 8.527], [5.202, 0.326, 8.638], [0.962, 1.459, 8.332], [-0.039, 3.126, 10.23], [0.388, 6.888, 9.957], [0.439, 9.863, 9.709], [4.386, 0.289, 10.48], [6.686, 10.441, 9.469], [10.778, 1.043, 9.982], [10.246, 5.138, 10.593], [8.855, 1.728, 10.254], [2.298, 10.124, 10.64], [2.127, 3.78, 9.141], [6.54, 1.762, 11.073], [10.048, 8.577, 10.656], [1.79, 2.97, 13.375], [7.588, 10.949, 11.123], [1.586, 1.174, 11.046], [9.605, 10.501, 11.349], [0.814, 4.995, 11.81], [1.862, 3.271, 11.176], [0.846, 8.66, 11.88], [2.893, 10.1, 13.388], [3.808, 1.425, 13.944], [0.875, 8.711, 12.845], [2.004, 3.806, 13.825], [4.037, 3.995, 8.765], [5.653, 4.152, 9.93], [7.357, 8.671, 8.726], [3.849, 2.757, 11.449], [7.425, 3.08, 9.688], [4.876, 4.498, 12.069], [6.819, 6.824, 9.431], [8.331, 4.631, 10.73], [7.939, 8.756, 10.752], [2.932, 8.102, 10.21], [6.77, 5.14, 12.738], [7.378, 6.684, 11.425], [4.888, 1.145, 12.261], [6.552, -0.195, 12.698], [9.423, 6.823, 11.563], [3.211, 5.107, 10.967], [3.255, 10.221, 12.503], [2.013, 6.69, 11.351], [6.534, -1.106, 13.054], [7.023, 7.867, 12.95], [3.821, 4.794, 13.647], [5.254, 6.49, 11.536], [2.461, 7.117, 13.158], [5.702, 2.893, 13.159], [7.351, 4.433, 13.043], [2.487, 2.327, 13.689]], "held_atoms": [0, 1, 2, 3, 4, 5, 6, 7, 8, 9, 10, 11, 12, 13, 14, 15, 16, 17, 18, 19, 20, 21, 22, 23, 24, 25, 26, 27, 28, 29, 30, 31, 32, 33, 34, 35, 36, 37, 38, 39, 40, 41, 42, 43, 44, 45, 46, 47, 48], "kicked_atoms": [84, 99, 100, 102], "direction_of_the_kick": [0, 0, 1], "moves_of_over_0.2_Å_by_the_end_of_the_trial_at_14.76_eV": {"O 59": [0.15, -0.22, 0.17], "O 60": [0.11, -0.05, 0.18], "Hf 64": [0.14, -0.23, 0.15], "O 65": [0.05, -0.24, 0.01], "O 66": [0.11, 0.16, 0.4], "O 68": [2.19, -0.2, -1.62], "Hf 69": [0.0, 0.01, 0.22], "O 74": [0.35, -0.08, 0.15], "H 75": [-0.24, 0.59, 0.11], "F 76": [0.61, 0.29, 0.19], "H 77": [0.31, 0.03, 0.14], "H 78": [2.58, -0.34, -1.92], "O 80": [0.1, 0.03, -0.2], "O 82": [0.07, -1.45, 7.09], "Hf 84": [0.8, -2.46, 6.39], "O 87": [0.05, -0.08, 0.26], "O 88": [0.1, -0.15, 0.1], "O 89": [1.21, 0.78, 0.66], "Hf 90": [0.04, 0.05, 0.22], "Hf 91": [0.2, -0.07, 0.19], "O 92": [0.26, -0.01, 0.34], "O 94": [-0.01, -0.11, -0.3], "O 95": [-0.04, 0.31, 0.22], "Hf 96": [0.24, -0.28, 0.13], "H 97": [0.09, -0.03, 0.18], "F 98": [-1.25, -0.46, -0.53], "F 99": [1.9, -1.58, 6.38], "F 100": [1.06, -4.26, 5.13], "F 101": [0.75, -0.28, -0.1], "F 102": [0.87, -2.48, 5.52], "H 103": [0.08, 1.83, 1.08], "H 104": [0.71, -1.11, 3.91]}}, "run_times": ["r²SCAN relaxation in VASP (105 atoms): 633 s on 32 vCPUs (Intel Xeon).", "single point in VASP (r²SCAN), 8 runs (99 to 105 atoms): 94 to 1,405 s each on 32 vCPUs (AMD EPYC, Intel Xeon).", "single points of a free atom or molecule in VASP, in several spin states (r²SCAN), 5 runs (4 to 6 atoms): 148 to 225 s each on 16 vCPUs (AMD EPYC, Intel Xeon).", "a leg of a r²SCAN trajectory in VASP, 19 runs (105 atoms): 849 to 4,857 s each on 32 vCPUs (AMD EPYC, Intel Xeon).", "single points in VASP (r²SCAN, r²SCAN+rVV10, PBEsol, RPBE), 2 runs (101 to 105 atoms): 142 to 883 s each on 32 vCPUs (AMD EPYC).", "single points of a free atom or molecule in VASP, in several spin states (r²SCAN, r²SCAN+rVV10, PBEsol, RPBE) (4 atoms): 287 s on 16 vCPUs (Intel Xeon).", "r²SCAN single point in VASP, with Bader's charges by critic2 (105 atoms): 127 s on 32 vCPUs (AMD EPYC).", "single points in VASP (r²SCAN, HSE06), 2 runs (101 to 105 atoms): 715 to 2,034 s each on 32 vCPUs (AMD EPYC, Intel Xeon).", "single points of a free atom or molecule in VASP, in several spin states (r²SCAN, HSE06) (4 atoms): 357 s on 16 vCPUs (Intel Xeon)."]}